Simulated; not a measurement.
{"property": "how strain changes a hop's barrier", "host": "C54 TiSi2", "formula": "TiSi2", "defect": "Ta on a site of Ti paired with a vacancy of Ti", "symbol": "Ta_Ti–v_Ti", "method": "Plane-wave PAW DFT, in a supercell of 96 sites with 4×4×4 k-points, Methfessel–Paxton smearing of 0.2 eV and the defect's own symmetry, at 0 K and without vibrations, dispersion or spin–orbit coupling. The starts are the lowest form and the highest saddle of the lowest path for long-range travel that a search with elastic bands had found in r²SCAN, without strain and with an older build. That path keeps the vacancy within 4.9 Å of the guest. PBEsol relaxed the atoms to 0.005 eV/Å without strain, and to 0.01 at each strain of the series. The saddle, to twice those forces, came from a minimum-mode search on 2×2×2 k-points that tested its curvature and order once but not its ends, and was mostly followed by relaxations across that mode and our own Newton steps along it. r²SCAN and RPBE each moved the atoms again, without strain. Each method has its own lattice and elastic constants, and its cutoff's middle is 390 eV in PBEsol, 450 eV in r²SCAN and 390 eV in RPBE. Each relaxed cell was searched for lower electronic states of that symmetry. A strained one starts from the unstrained structure and magnetic order, so another form may come lower under strain. Dipoles come from the stress less the perfect supercell's, averaged over the defect's own symmetry.", "known_error": "This kind missed its check against measurements. The main methods missed five measured migration volumes, all small and four of them in metals, by 93% of their mean size on average, and one in its sign. PBEsol came within 15% on average of ten activation volumes of diffusion in Cu, Ag, Au and Al, but those are mostly the vacancy's formation. Five interstitials' anisotropies at rest in bcc metals came within 4% on average, though four were measured only as one range. No compound or saddle's anisotropy was checked. The k-mesh suits the barrier and the migration volume, in which its error mostly cancels, but is coarse for each state's own relaxation volume and dipole. ", "definitions": "Strain and stress are positive in tension. The conventional cell's a lies along x and its b in the plane of x and y, and tensors are listed as xx, yy, zz, yz, xz and xy. The elastic dipole is minus the formation energy's slope in the strain, with the atoms' chemical potentials fixed. The relaxation volume is that energy's slope in the pressure, where 1 Å³ is 6.24 meV/GPa. It's the crystal's change of volume at a fixed number of sites. An atom's listed neighbours are only its nearest, and may leave out bonds that are over about a tenth longer. So these volumes and the series leave out the new site that a vacancy's atom may take elsewhere, which its formation volume and enthalpy would include. The barrier is the saddle's energy over the lowest form's, which needn't lie beside it, and leaves out the defect's formation. The migration dipole is the saddle's less the mean over the lowest form's orientations, and a positive migration volume means that pressure raises the barrier. Under biaxial strain the crystal is a film on the named plane with a free face, and under uniaxial stress a bar along the named direction with free sides, both by linear elasticity.", "notes": ["In this host the slopes under biaxial strain or uniaxial stress may depend on the k-mesh. In three of eight repeats on a finer k-mesh in non-cubic metals, a single defect's slope under biaxial strain or uniaxial stress moved by 12 to 17%, while its volume held.", "Another form lay within 0.15 eV of the lowest, and could fall below it under strain."], "host_crystal": {"space_group": "Fddd", "a_b_c_Å": {"PBEsol": [4.761, 8.179, 8.499], "r²SCAN": [4.779, 8.228, 8.52], "RPBE": [4.836, 8.321, 8.611]}, "volume_per_atom_Å3": {"PBEsol": 13.79, "r²SCAN": 13.96, "RPBE": 14.44}, "bulk_modulus_GPa": {"PBEsol": 151, "r²SCAN": 147, "RPBE": 133}, "elastic_constants_in_PBEsol_GPa": {"C11": 336, "C12": 31, "C13": 87, "C22": 338, "C23": 27, "C33": 428, "C44": 76, "C55": 111, "C66": 124}}, "lowest_form": {"structure_in_PBEsol": {"point_group_within_0.04_Å": "1", "in_words": "One Ta has 10 Si at 2.56 to 2.77 Å, and lies on a site of Ti, which in the perfect crystal has 10 neighbours at a mean 2.66 Å. A site of Ti, which in the perfect crystal has 10 neighbours at a mean 2.66 Å, is empty, with 4 Si at 2.38 to 2.42 Å and 6 Si at 2.72 to 2.75 Å from its middle.", "nearest_atoms_Å": ["Ta -1.18 0.01 -2.12", "Si 0.10 0.65 0.10", "Si 0.08 -0.65 4.17", "Si 2.29 0.64 4.16", "Si 2.29 -0.65 0.07", "Si -2.40 -0.73 0.01", "Si 0.02 -0.74 -4.27", "Si -2.40 0.73 -4.28", "Si 1.19 1.33 -2.13", "Si -1.18 -1.35 2.10", "Si -1.20 1.34 2.14", "Si 3.56 -1.35 2.14", "Si 3.56 1.34 2.10", "Si -3.60 1.34 -2.13", "Si 1.22 -1.34 -2.13", "Si -3.59 -1.35 -2.13", "Si 1.19 -2.75 2.12", "Si 1.19 2.75 2.12", "Si -1.19 2.76 -2.12", "Si -1.20 -2.76 -2.14"]}, "Bader_charges_and_volumes_in_PBEsol": "Ta +0.69 e and 14.7 Å³; the perfect host's Si -0.54 e and 15.6 Å³; the perfect host's Ti +1.08 e and 10.2 Å³", "elastic_dipole_eV": {"PBEsol": [-4.0, -1.2, -1.1, 0.0, 0.1, 0.0], "r²SCAN": [-4.3, -0.8, -1.2, 0.0, 0.1, 0.1], "RPBE": [-4.0, -1.2, -1.5, 0.0, 0.1, 0.0]}, "relaxation_volume_Å3": {"PBEsol": -2.3, "r²SCAN": -2.3, "RPBE": -2.7}}, "saddle": {"structure_in_PBEsol": {"point_group_within_0.04_Å": "1", "in_words": "One Ta lies between the sites, with 2 Si at 2.38 to 2.41 Å and 2 Si at 2.57 to 2.61 Å. One Si has 2 Si at 2.28 Å, 1 Ta at 2.41 Å, 3 Ti at 2.48 to 2.50 Å and 1 Si at 2.49 Å, and lies 0.96 Å from a site of Si, which in the perfect crystal has 10 neighbours at a mean 2.65 Å. A site of Ti, which in the perfect crystal has 10 neighbours at a mean 2.66 Å, is empty, with 3 Si at 2.40 to 2.54 Å, 5 Si at 2.71 to 2.86 Å, 1 Si at 3.10 Å and 1 Si at 3.26 Å from its middle. A site of Ti, which in the perfect crystal has 10 neighbours at a mean 2.66 Å, is empty, with 3 Si at 2.34 to 2.43 Å, 6 Si at 2.72 to 2.85 Å and 1 Si at 3.60 Å from its middle. The host's other largest moves are Si by 0.42 Å and Si by 0.35 Å.", "nearest_atoms_Å": ["Si -0.31 1.76 -1.15", "Ta -0.23 -0.16 0.31", "Si -0.26 3.95 -0.52", "Si 1.04 1.51 -2.98", "Si 0.79 -1.15 -2.59", "Si -1.75 -1.41 1.66", "Si -0.26 -0.45 3.48", "Si 2.00 0.84 3.52", "Si -1.40 -2.49 -2.68", "Si 0.81 -2.47 1.40", "Ti 2.06 2.31 -0.68", "Si -1.57 3.06 -2.86", "Ti -2.70 2.29 -0.63", "Ti -1.48 0.26 -2.76", "Si 2.16 -0.41 -0.61", "Si -1.60 1.68 1.55", "Si -2.71 -0.50 -0.69", "Si 2.05 -3.17 -0.67", "Si 0.86 2.95 1.48", "Si -0.32 -4.53 -0.67"]}, "Bader_charges_and_volumes_in_PBEsol": "Ta +0.70 e and 17.4 Å³; Si -0.60 e and 14.5 Å³", "elastic_dipole_eV": {"PBEsol": [1.8, 8.7, 9.3, -1.5, -8.0, 1.0], "r²SCAN": [1.3, 9.8, 10.2, -0.6, -7.6, 0.7], "RPBE": [1.7, 8.8, 9.3, -1.0, -7.2, 1.0]}, "relaxation_volume_Å3": {"PBEsol": 6.9, "r²SCAN": 7.6, "RPBE": 7.8}}, "hop": {"largest_moves_between_its_ends": "Ta by (-1.2, -2.1, -2.2) Å", "barrier_eV": {"PBEsol": 4.95, "r²SCAN": 4.96, "RPBE": 4.64}, "migration_dipole_eV": {"PBEsol": [5.8, 9.9, 10.4, -1.5, -8.0, 1.0], "r²SCAN": [5.6, 10.7, 11.4, -0.6, -7.6, 0.7], "RPBE": [5.7, 10.0, 10.7, -1.0, -7.2, 1.0]}, "migration_volume_Å3": {"PBEsol": 9.1, "r²SCAN": 9.9, "RPBE": 10.4}, "slopes_of_the_barrier": {"meV_per_%_of_biaxial_strain": {"(0 0 1)": {"PBEsol": -129, "r²SCAN": -133, "RPBE": -128}}, "meV_per_%_of_strain_under_uniaxial_stress": {"[1 0 0]": {"PBEsol": -30, "r²SCAN": -28, "RPBE": -29}}}, "classical_rates_with_an_assumed_prefactor_of_1e13_per_s": {"at_400_°C": {"log10_of_hops_per_s": {"PBEsol": -24.0, "r²SCAN": -24.1, "RPBE": -21.7}, "factor_at_1_GPa_of_pressure": {"PBEsol": 0.38, "r²SCAN": 0.34, "RPBE": 0.32}, "range_of_the_methods_in_decades": 2.4}}}, "agreement_of_the_methods": "Each of the defect's volumes and slopes has 3 methods. Of the 5 that aren't close to zero, they agree on every sign, and their range is a median 12% of the largest size.", "series_in_PBEsol": {"hydrostatic_pressure": {"volume_change_%": [-1.5, 0.0, 1.5], "pressure_GPa": [2.35, 0.0, -2.19], "lowest_form": {"mean_distance_from_Ta_to_its_10_nearest_Si_Å": [2.676, 2.688, 2.699], "mean_distance_from_an_empty_site_of_Ti_to_its_neighbours_Å": [2.587, 2.605, 2.622]}, "saddle": {"mean_distance_from_Ta_to_its_4_nearest_Si_Å": [2.485, 2.494, 2.504], "mean_distance_from_an_empty_site_of_Ti_to_its_neighbours_less_any_that_has_left_its_site_Å": [2.724, 2.739, 2.755]}, "barrier_eV": [5.077, 4.948, 4.819]}, "biaxial_strain_on_(0 0 1)": {"strain_%": [-2.0, -1.0, 0.0, 1.0, 2.0], "stress_GPa": [-7.89, -3.73, 0.0, 3.33, 6.28], "volume_change_per_unit_strain": 1.73, "lowest_form": {"mean_distance_from_Ta_to_its_10_nearest_Si_Å": [2.655, 2.671, 2.688, 2.704, 2.72], "mean_distance_from_an_empty_site_of_Ti_to_its_neighbours_Å": [2.565, 2.585, 2.605, 2.625, 2.645]}, "saddle": {"mean_distance_from_Ta_to_its_4_nearest_Si_Å": [2.468, 2.481, 2.494, 2.508, 2.522], "mean_distance_from_an_empty_site_of_Ti_to_its_neighbours_less_any_that_has_left_its_site_Å": [2.703, 2.721, 2.739, 2.758, 2.776]}, "barrier_eV": [5.14, 5.061, 4.948, 4.805, 4.639]}, "uniaxial_stress_along_[1 0 0]": {"strain_%": [-1.0, 0.0, 1.0], "stress_GPa": [-3.27, 0.0, 3.06], "volume_change_per_unit_strain": 0.73, "lowest_form": {"mean_distance_from_Ta_to_its_10_nearest_Si_Å": [2.68, 2.688, 2.695], "mean_distance_from_an_empty_site_of_Ti_to_its_neighbours_Å": [2.596, 2.605, 2.613]}, "saddle": {"mean_distance_from_Ta_to_its_4_nearest_Si_Å": [2.485, 2.494, 2.504], "mean_distance_from_an_empty_site_of_Ti_to_its_neighbours_less_any_that_has_left_its_site_Å": [2.731, 2.739, 2.748]}, "barrier_eV": [4.97, 4.948, 4.909]}}, "run_times": ["PBEsol relaxation and search for lower states of the perfect supercell, in the DFT code (96 atoms): 91 s on 32 vCPUs (AMD EPYC).", "PBEsol relaxation and search for lower states, in the DFT code (95 atoms): 188 s on 32 vCPUs (AMD EPYC).", "PBEsol relaxations and searches for lower states under strain of the perfect supercell, in the DFT code, 3 runs (96 atoms): 197 to 378 s each on 32 vCPUs (AMD EPYC).", "PBEsol relaxations and searches for lower states under strain, in the DFT code, 3 runs (95 atoms): 895 to 977 s each on 32 vCPUs (Intel Xeon).", "PBEsol saddle search, in the DFT code (95 atoms): 185 s on 32 vCPUs (AMD EPYC).", "PBEsol saddle search and search for lower states, in the DFT code (95 atoms): 332 s on 32 vCPUs (Intel Xeon).", "PBEsol saddle searches and searches for lower states under strain, in the DFT code, 3 runs (95 atoms): 437 to 1,063 s each on 32 vCPUs (AMD EPYC, Intel Xeon).", "r²SCAN relaxation and search for lower states of the perfect supercell, in the DFT code (96 atoms): 160 s on 32 vCPUs (AMD EPYC).", "r²SCAN relaxation and search for lower states, in the DFT code (95 atoms): 315 s on 32 vCPUs (AMD EPYC).", "r²SCAN saddle search and search for lower states, in the DFT code (95 atoms): 425 s on 32 vCPUs (AMD EPYC).", "RPBE relaxation and search for lower states of the perfect supercell, in the DFT code (96 atoms): 89 s on 32 vCPUs (AMD EPYC).", "RPBE relaxation and search for lower states, in the DFT code (95 atoms): 373 s on 32 vCPUs (Intel Xeon).", "RPBE saddle search and search for lower states, in the DFT code (95 atoms): 251 s on 32 vCPUs (AMD EPYC)."]}